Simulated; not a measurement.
{"formula": "La3Sn2Ge2", "space_group": "Immm", "property": "plasma frequency and Fermi velocity", "method": {"name": "r²SCAN", "program": "The DFT code and BoltzTraP2 26.3.1", "known_error": "In our tests on 28 metals, its plasma frequencies missed the measured ones by 13% in the median and were mostly too high, most of all in the magnets Fe and FeSn, at 1.7 and 2.6 times the measured."}, "notes": ["BoltzTraP2 interpolated the bands from 9472 irreducible k-points. The sums over the Fermi surface are at 300 K, without spin–orbit coupling. The plasma frequency is Drude's, unscreened. All electrons are taken to have one mean free path λ, which isn't calculated. Correlations that make electrons heavier are left out."], "values": {"plasma_frequency_eV": 2.57, "rms_fermi_velocity_1e5_m_per_s": 3.96, "resistivity_times_mean_free_path_1e-16_ohm_m2": 32.1, "lowest_plasma_frequency_eV": 1.84, "highest_plasma_frequency_eV": 3.36, "resistivity_times_mean_free_path_along_best_axis_1e-16_ohm_m2": 18.9, "resistivity_times_mean_free_path_along_worst_axis_1e-16_ohm_m2": 50.0}, "structure": {"cell": {"a": 4.414, "b": 4.676, "c": 19.414}, "sites": [["La", "2a", 0, 0, 0], ["La", "4j", 0.5, 0, 0.1769], ["Sn", "4j", 0.5, 0, 0.3482], ["Ge", "4i", 0, 0, 0.4369]], "relaxed_in": "r²SCAN", "starting_structure": "a calculated one from the Alexandria database"}, "ground_state": {"method": "r²SCAN", "program": "dft", "energy_above_hull_meV_per_atom": 78, "magnetic_order": "none"}, "notes_on_the_results": {"notes": ["The plasma frequency is 3.36 eV along a, 2.26 along c and 1.84 along b, with a root mean square of 2.57. On their own k-mesh, these sums have 0.46 states per eV and atom at the Fermi level.", "The resistivity times λ is 18.9 × 10⁻¹⁶ Ω m² along a, 48.5 along c and 50.0 along b, with a harmonic mean of 32.1."]}, "run_times": {"this_property": ["r²SCAN single point with band energies (7 atoms, 243 k-points, bands at 73 k-points): 28 s on 4 vCPUs (Intel Xeon).", "r²SCAN single point with band energies, 14 runs (7 atoms, 243 k-points): from 14 s (bands at 320 k-points) to 69 s (bands at 2,368 k-points) on 16 vCPUs, summing to 7.9 min.", "BoltzTraP2, band interpolation and Boltzmann transport, 4 runs (7 atoms, 6 bands): from 3 s (73 irreducible k-points) to 8 s (1,163 irreducible k-points) on 4 vCPUs (AMD EPYC), summing to 17 s.", "BoltzTraP2, band interpolation and Boltzmann transport, 2 runs (7 atoms, 6 bands): 52 s (3,480 irreducible k-points) and 5.2 min (9,472 irreducible k-points) on 32 vCPUs (AMD EPYC).", "Together these used 5.4 vCPU-hours."]}}